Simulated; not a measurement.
{"formula": "CaB2O2(OH)4", "space_group": "C2/c", "property": "Bader charges", "method": {"name": "r²SCAN, with Bader's analysis of the density", "program": "our DFT code", "known_error": "In our tests on over 100 crystals, our DFT code's and VASP's mean charges of an element differed by 0.01 e in the median, and by about 0.3 e at most, in perchlorates, where our DFT code's match a calculation with all the electrons."}, "notes": ["Sites are numbered by element in the order of the structure's list, and are given only where an element's atoms differ by 0.05 e or more.", "A Bader charge is not an oxidation state: in a salt it's usually smaller, and in an alloy it also counts how the atoms share the space.", "Our own script averages the atoms' charges, and gives any maximum of the density on a bond between two like atoms of a non-metal or metalloid to those atoms.", "The remaining notes are on the crystal's structure and ground state.", "The gap in r²SCAN is typically 20 to 30% too narrow, by our tests."], "values": {"mean_charges_e": {"Ca": 1.67, "H": 0.6, "B": 2.43, "O": -1.49}, "charges_of_unlike_sites_e": {"O1": -1.42, "O2": -1.43, "O3": -1.63}, "mean_basin_volumes_Å3": {"Ca": 12.1, "H": 1.9, "B": 1.2, "O": 13.9}}, "structure": {"cell": {"a": 10.02, "b": 9.524, "c": 4.42, "beta": 90.97}, "sites": [["Ca", "4e", 0, 0.2101, 0.25], ["H", "8f", 0.1149, 0.4759, 0.369], ["H", "8f", 0.2025, 0.2801, 0.7262], ["B", "8f", 0.2082, 0.0689, 0.8113], ["O", "8f", 0.1429, 0.2007, 0.7061], ["O", "8f", 0.142, 0.4166, 0.1997], ["O", "8f", 0.1669, 0.049, 0.1238]], "relaxed_in": "r²SCAN", "starting_structure": "a measured one from the Crystallography Open Database"}, "ground_state": {"method": "r²SCAN", "program": "our DFT code", "energy_above_hull_meV_per_atom": 0, "magnetic_order": "none"}, "run_times": {"this_property": ["Our DFT code, r²SCAN single point with Bader charges (26 atoms, 180 k-points): 9 s on 16 vCPUs (AMD EPYC)."]}}